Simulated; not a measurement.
{"formula": "Mg8Pt2Ag", "space_group": "Imm2", "property": "electric field gradients and quadrupole couplings", "method": {"name": "r²SCAN", "program": "dft", "known_error": "These runs use's own PAW data, which differ from the ground state's."}, "notes": ["The gradients are for atoms at rest. Vzz is the tensor's principal value of largest size. A coupling is the size of eQVzz/h, for the isotope's tabulated quadrupole moment Q (Stone, IAEA, INDC(NDS)-0833, 2021). A site's number counts its element's sites in the structure's order.", "Spin–orbit coupling is left out, which can move the gradients at and beside Pt. In our tests it moved some heavy elements' by next to nothing, and Bi's in Bi₂Se₃ by over half.", "We haven't compared a gradient at Pt with measurement, so the known error doesn't cover it."], "caution": "Some of these results are doubtful; see the notes after them.", "structure": {"cell": {"a": 4.584, "b": 14.203, "c": 6.428}, "sites": [["Mg", "2a", 0, 0, 0], ["Mg", "2b", 0, 0.5, 0.2091], ["Mg", "4d", 0, 0.1667, 0.6597], ["Mg", "4d", 0, 0.2058, 0.1204], ["Mg", "4d", 0, 0.3914, 0.8119], ["Pt", "4d", 0, 0.3385, 0.4157], ["Ag", "2a", 0, 0, 0.4291]], "relaxed_in": "r²SCAN", "starting_structure": "a calculated one from the Alexandria database"}, "values": {"sites": {"Mg1": {"Vzz_1e21_V_per_m2": 0.36, "asymmetry": 0.87, "isotope": "25Mg", "quadrupole_coupling_size_MHz": 1.73, "highest_NQR_line_MHz": 0.468}, "Mg2": {"Vzz_1e21_V_per_m2": -1.16, "asymmetry": 0.76, "isotope": "25Mg", "quadrupole_coupling_size_MHz": 5.57, "highest_NQR_line_MHz": 1.53}, "Mg3": {"Vzz_1e21_V_per_m2": 0.53, "asymmetry": 0.64, "isotope": "25Mg", "quadrupole_coupling_size_MHz": 2.54, "highest_NQR_line_MHz": 0.713}, "Mg4": {"Vzz_1e21_V_per_m2": 2.19, "asymmetry": 0.06, "isotope": "25Mg", "quadrupole_coupling_size_MHz": 10.5, "highest_NQR_line_MHz": 3.16}, "Mg5": {"Vzz_1e21_V_per_m2": 1.85, "asymmetry": 0.99, "isotope": "25Mg", "quadrupole_coupling_size_MHz": 8.92, "highest_NQR_line_MHz": 2.36}, "Pt": {"Vzz_1e21_V_per_m2": 3.93, "asymmetry": 0.54, "Vzz_axis": "at 37° to its shortest bond (to Mg)"}, "Ag": {"Vzz_1e21_V_per_m2": -3.96, "asymmetry": 0.59}}}, "ground_state": {"method": "r²SCAN", "program": "dft", "energy_above_hull_meV_per_atom": 53, "magnetic_order": "none"}, "notes_on_the_results": {"notes": ["At Pt, a coarser mesh of k-points changes the gradient by 12%.", "By Löwdin's projections in the DFT code, Pt's d orbitals hold 9.53 electrons, and dxy + dx²−y² − (dxz + dyz)/2 − dz² is −0.02, with z along the axis of Vzz. These counts move charge from anions to cations, so they compare only between sites with like neighbours, and to about 0.03 electron. A positive imbalance makes Vzz more positive, but uneven p orbitals, which aren't counted, often outweigh it.", "The gradient at Pt is what is left of large parts that cancel.", "At Mg1, Mg2, Mg3, Mg4, Mg5 and Ag, a coarser mesh of k-points may change the gradient by up to a quarter, or by 0.04 × 10²¹ V/m² where it is small.", "Where the asymmetry is near 1, Vzz's sign and axis say little."]}, "run_times": {"this_property": ["r²SCAN single point with electric field gradients (11 atoms, 960 k-points): 89 s on 4 vCPUs (Intel Xeon).", "r²SCAN single point with electric field gradients on a coarser k-mesh as a check (11 atoms, 480 k-points): 39 s on 4 vCPUs (Intel Xeon).", "r²SCAN single point (11 atoms, 480 k-points): 17 s on 16 vCPUs (Intel Xeon).", "Together these used 13 vCPU-minutes."]}}